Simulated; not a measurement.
{"material": "amorphous SiO₂/largely crystalline HfO₂ with an oxide layer of 75% Ca and 25% Li", "family": "dipole layers between amorphous silica and largely crystalline hafnia", "design": {"dopant": "Ca", "codopant": "Li", "share": 25}, "added_cations_1e14_per_cm2": {"Ca": 5.44, "Li": 1.81}, "method": "Learned potentials made this structure. NEP89 quenched the two films, and PET-MAD relaxed them, and then, with every mass set to 25 u, melted the middle of the stack at 5000 K, held it at 3200 K for 4.5 ps, cooled it to 1400 K in 9 ps and then to 100 K, and relaxed it. r²SCAN at 500 eV (PAW, Γ point, dipole correction) then relaxed it for up to 12 steps, towards 0.12 eV/Å. Atoms tagged 0 stayed where the potentials put them, and those tagged 2 moved as one body. The undoped stacks' and crystalline oxides' values were calculated beforehand in the DFT code, with the same PAW files. A threshold shift is the vacuum step of a blank, which is the same stack with a layer of HfO₂, less this stack's.", "check_against_measurements": "This method missed its check: for six elements, differences between mean shifts were 0.32 V off, where 0.25 was allowed and predicting no change gives 0.44. That supports a large change's direction, and not its size. The other quantities are unchecked. No measured shift was compared for Ca. No measured shift was compared for Li.", "limits": "There is no silicon channel, gate metal or fixed charge, and the layer was put at the interface by hand. The potentials have no explicit long-range electrostatics. PET-MAD's energies favour large dipoles more than r²SCAN's do, so it probably exaggerates differences between layers. The slab's free faces can set its gap. The melt's height is fixed by an assumed volume for each oxide, which the added thickness mostly repeats.", "note": "This is one small glass. Its step scatters from glass to glass by 0.6 to 1.2 V, depending on the layer, so only the mean of many is a prediction. A state's shares are as the DFT code divides it among the atoms, and another division would give other shares.", "zero_of_the_shifts": "The blank only adds HfO₂ to HfO₂, which should shift nothing, yet its vacuum step lies 0.26 ± 0.05 V from that of the stack with no layer, for an unknown cause. So the zero of these shifts is unsure by about that much, and those from the blank were mostly more negative than the measured ones.", "threshold_shift_of_all_cells_V": {"mean": -0.834, "standard_error": 0.082, "cells": 124, "mean_from_the_stack_with_no_layer": -0.563}, "r2SCAN": {"vacuum_step_hafnia_less_silica_eV": 1.112, "slab_gap_eV": 2.722, "highest_filled_state_shares": {"Si": 0.0, "O": 0.94, "Hf": 0.05, "Ca": 0.0, "Li": 0.0}, "lowest_empty_state_shares": {"Si": 0.16, "O": 0.68, "Hf": 0.01, "Ca": 0.12, "Li": 0.03}, "threshold_shift_V": -2.806, "largest_force_left_eV_per_angstrom": 0.082, "dopants": {"Ca": {"effective_coordination_number": 4.54, "oxygen_bond_angstrom": 2.275, "share_of_its_oxygens_on_Si": 0.61, "share_of_its_oxygens_on_Hf": 0.61}, "Li": {"effective_coordination_number": 3.15, "oxygen_bond_angstrom": 1.956, "share_of_its_oxygens_on_Si": 0.57, "share_of_its_oxygens_on_Hf": 0.57}}, "Si_O_Si_bridges": 41, "oxygens_on_one_Si": 14, "O_O_bonds": 0}, "structure_from_the_learned_potentials": {"cell_angstrom": [10.5, 10.5, 28.0], "elements": "Si O O O O O Si O O O O O Si Si O Si O O O Si O O O Si O Si Si Si O O Si Si O Si Si Si O O O Si Si O Si O O Si O O O O O Si O Si O O O O Si O Si O Si O O O O O O O O O O O O O O O Hf Hf O O O O O Hf Hf Hf Hf O O O O O O O Hf O Hf Hf O Hf O Hf Hf O O O O O Hf O O O O O O Hf O O O Hf O O Hf Hf O Hf O O Hf O Hf Hf O Hf O O O O O O Hf Hf Ca Ca Ca Li O O O O Ca Ca O Li O O Ca", "tags": "110111110011111110000100100001110110001000001000001010101010001011100111111222121221212111212211212222212221112112122112121111122212212211122211111111111111111", "positions_angstrom": [[10.375, 3.189, 11.19], [8.809, 5.401, 19.22], [5.498, 1.942, 7.619], [5.62, 8.336, 11.846], [10.45, 2.08, 9.938], [3.89, 7.561, 9.848], [2.608, 6.874, 9.238], [1.698, 5.536, 12.92], [8.62, 5.064, 6.519], [3.021, 6.167, 7.826], [5.372, 1.366, 11.646], [6.637, 5.145, 11.052], [5.015, 8.613, 10.435], [8.581, 0.541, 14.384], [4.05, 4.576, 11.811], [9.658, 6.59, 15.418], [5.67, 5.88, 13.546], [2.45, 4.68, 5.616], [6.457, 4.384, 7.848], [3.416, 8.642, 6.08], [3.221, 0.674, 7.259], [8.255, 5.837, 9.057], [1.993, 8.897, 6.876], [6.089, 3.212, 6.797], [8.409, 5.529, 15.41], [8.752, 9.887, 7.141], [2.376, 6.126, 6.311], [6.188, 8.374, 7.631], [5.011, 3.895, 5.793], [4.085, 9.97, 10.407], [2.477, 4.881, 11.622], [6.183, 1.794, 13.008], [9.232, 0.253, 5.842], [8.168, 5.578, 10.66], [1.753, 4.928, 14.532], [0.744, 7.982, 7.403], [3.233, 3.182, 7.612], [9.786, 8.64, 7.314], [1.197, 7.685, 8.956], [7.53, 5.58, 7.635], [8.826, 3.444, 6.42], [0.48, 1.343, 7.459], [0.002, 1.269, 5.9], [3.533, 9.895, 5.05], [2.09, 5.906, 10.434], [3.462, 3.5, 6.012], [7.404, 2.807, 5.949], [4.726, 8.61, 7.014], [8.807, 0.345, 8.461], [3.287, 2.171, 5.106], [3.244, 5.074, 14.965], [3.953, 1.818, 8.161], [10.18, 2.518, 12.594], [2.821, 0.724, 5.653], [3.574, 1.83, 9.728], [9.991, 2.781, 5.493], [7.641, 1.045, 13.072], [9.069, 2.975, 7.962], [5.665, 4.851, 12.34], [6.768, 6.92, 7.213], [9.789, 1.638, 8.52], [0.836, 6.633, 6.473], [3.929, 0.902, 11.106], [7.237, 9.408, 6.967], [9.664, 7.502, 14.112], [1.526, 3.61, 11.14], [9.337, 4.385, 10.907], [3.229, 7.18, 5.399], [1.272, 0.677, 5.139], [8.62, 6.827, 11.532], [6.294, 3.444, 12.929], [6.13, 8.638, 9.22], [3.781, 5.256, 19.344], [9.064, 3.588, 17.274], [8.701, 10.44, 17.392], [10.08, 5.308, 22.901], [2.022, 5.314, 22.94], [7.591, 3.566, 21.132], [1.342, 1.57, 13.615], [0.874, 0.059, 22.521], [5.791, 8.628, 15.252], [10.117, 3.558, 20.944], [2.024, 8.808, 22.94], [8.101, 9.594, 14.854], [4.824, 5.32, 22.882], [10.124, 10.365, 18.77], [3.455, 8.813, 21.406], [10.311, 3.747, 18.862], [2.539, 1.644, 17.374], [3.774, 8.849, 19.336], [4.826, 1.82, 22.884], [3.829, 7.166, 17.348], [10.116, 7.06, 20.944], [4.865, 7.065, 20.923], [0.82, 5.398, 18.571], [3.648, 1.775, 19.252], [8.708, 5.316, 21.428], [3.748, 10.473, 17.363], [8.707, 1.816, 21.428], [0.875, 7.061, 22.522], [7.593, 7.068, 21.132], [6.116, 0.068, 22.516], [4.824, 8.818, 22.88], [5.147, 7.037, 18.793], [0.876, 3.56, 22.523], [2.336, 0.06, 21.122], [4.864, 3.563, 20.927], [6.213, 8.911, 18.636], [1.222, 3.408, 14.431], [6.241, 0.371, 16.933], [6.117, 3.567, 22.515], [6.253, 1.903, 18.971], [3.803, 3.164, 17.068], [7.264, 5.318, 22.945], [9.022, 8.744, 19.348], [2.339, 3.563, 21.125], [10.08, 8.816, 22.9], [2.591, 8.775, 17.589], [9.549, 7.281, 16.887], [2.026, 1.81, 22.94], [2.322, 1.154, 15.249], [6.117, 7.068, 22.512], [0.538, 5.654, 15.318], [6.484, 3.62, 16.976], [7.141, 9.029, 16.702], [7.619, 5.231, 17.487], [8.331, 1.759, 15.434], [3.456, 1.813, 21.408], [7.267, 1.819, 22.95], [7.589, 0.07, 21.134], [4.888, 3.621, 18.762], [7.264, 8.819, 22.946], [3.455, 5.315, 21.408], [5.164, 0.13, 18.826], [2.336, 7.063, 21.121], [8.707, 8.819, 21.426], [9.037, 1.747, 19.224], [1.051, 2.368, 18.365], [1.13, 10.469, 17.387], [4.864, 0.066, 20.927], [10.084, 1.81, 22.896], [10.115, 0.056, 20.941], [10.226, 7.033, 18.846], [7.72, 1.797, 17.514], [4.185, 7.099, 15.152], [0.102, 7.204, 12.231], [5.011, 3.646, 15.251], [0.992, 9.932, 15.546], [5.255, 1.595, 14.278], [1.03, 8.496, 18.826], [2.705, 1.061, 12.156], [6.701, 6.983, 17.165], [4.355, 10.33, 15.195], [9.412, 3.594, 14.961], [2.537, 8.712, 15.562], [1.883, 2.747, 9.453], [10.248, 0.436, 14.121], [6.199, 5.235, 18.926], [7.132, 7.827, 13.406]]}, "structure_after_r2SCAN": {"cell_angstrom": [10.5, 10.5, 28.0], "elements": "Si O O O O O Si O O O O O Si Si O Si O O O Si O O O Si O Si Si Si O O Si Si O Si Si Si O O O Si Si O Si O O Si O O O O O Si O Si O O O O Si O Si O Si O O O O O O O O O O O O O O O Hf Hf O O O O O Hf Hf Hf Hf O O O O O O O Hf O Hf Hf O Hf O Hf Hf O O O O O Hf O O O O O O Hf O O O Hf O O Hf Hf O Hf O O Hf O Hf Hf O Hf O O O O O O Hf Hf Ca Ca Ca Li O O O O Ca Ca O Li O O Ca", "tags": "110111110011111110000100100001110110001000001000001010101010001011100111111222121221212111212211212222212221112112122112121111122212212211122211111111111111111", "positions_angstrom": [[10.405, 3.086, 11.204], [8.882, 4.885, 19.07], [5.498, 1.942, 7.619], [5.555, 8.357, 11.849], [10.45, 1.985, 9.939], [3.908, 7.411, 9.886], [2.594, 6.799, 9.266], [1.773, 5.288, 12.903], [8.62, 5.064, 6.519], [3.021, 6.167, 7.826], [5.431, 1.134, 11.452], [6.705, 4.886, 10.924], [4.985, 8.538, 10.413], [8.61, 0.176, 14.173], [4.092, 4.364, 11.633], [9.686, 6.145, 15.33], [5.725, 5.657, 13.342], [2.45, 4.68, 5.616], [6.457, 4.384, 7.848], [3.416, 8.642, 6.08], [3.221, 0.674, 7.259], [8.301, 5.798, 9.026], [1.993, 8.897, 6.876], [6.089, 3.212, 6.797], [8.481, 5.047, 15.286], [8.752, 9.887, 7.141], [2.376, 6.126, 6.311], [6.188, 8.374, 7.631], [5.011, 3.895, 5.793], [4.009, 9.849, 10.226], [2.519, 4.713, 11.563], [6.241, 1.496, 12.836], [9.232, 0.253, 5.842], [8.209, 5.448, 10.614], [1.838, 4.585, 14.481], [0.744, 7.982, 7.403], [3.233, 3.182, 7.612], [9.786, 8.64, 7.314], [1.21, 7.652, 8.951], [7.53, 5.58, 7.635], [8.826, 3.444, 6.42], [0.48, 1.343, 7.459], [0.002, 1.269, 5.9], [3.533, 9.895, 5.05], [2.069, 5.804, 10.435], [3.462, 3.5, 6.012], [7.404, 2.807, 5.949], [4.726, 8.61, 7.014], [8.807, 0.345, 8.461], [3.287, 2.171, 5.106], [3.347, 4.676, 14.86], [3.953, 1.818, 8.161], [10.184, 2.397, 12.585], [2.821, 0.724, 5.653], [3.583, 1.778, 9.71], [9.991, 2.781, 5.493], [7.698, 0.757, 12.856], [9.069, 2.975, 7.962], [5.707, 4.577, 12.196], [6.768, 6.92, 7.213], [9.789, 1.638, 8.52], [0.836, 6.633, 6.473], [3.945, 0.748, 11.001], [7.237, 9.408, 6.967], [9.696, 7.087, 14.053], [1.548, 3.468, 11.074], [9.416, 4.303, 10.856], [3.229, 7.18, 5.399], [1.272, 0.677, 5.139], [8.606, 6.703, 11.492], [6.287, 3.159, 12.796], [6.124, 8.576, 9.219], [3.848, 4.732, 19.15], [9.112, 3.076, 17.137], [8.807, 9.936, 17.184], [10.151, 4.77, 22.731], [2.094, 4.776, 22.77], [7.662, 3.028, 20.962], [1.386, 1.242, 13.524], [0.946, -0.48, 22.351], [5.907, 8.168, 15.146], [10.188, 3.02, 20.774], [2.095, 8.27, 22.77], [8.121, 9.231, 14.603], [4.895, 4.782, 22.712], [10.193, 9.844, 18.601], [3.526, 8.275, 21.236], [10.376, 3.237, 18.708], [2.606, 1.133, 17.268], [3.842, 8.323, 19.147], [4.897, 1.281, 22.714], [3.881, 6.66, 17.166], [10.188, 6.522, 20.774], [4.937, 6.527, 20.754], [0.862, 4.882, 18.339], [3.713, 1.234, 19.083], [8.779, 4.778, 21.258], [3.833, 9.97, 17.182], [8.778, 1.278, 21.258], [0.946, 6.523, 22.353], [7.664, 6.53, 20.963], [6.187, -0.47, 22.346], [4.896, 8.279, 22.71], [5.186, 6.502, 18.625], [0.947, 3.022, 22.353], [2.408, -0.478, 20.952], [4.936, 3.025, 20.758], [6.291, 8.398, 18.457], [1.35, 3.054, 14.352], [6.336, -0.14, 16.777], [6.188, 3.029, 22.345], [6.322, 1.379, 18.82], [3.856, 2.644, 16.91], [7.336, 4.78, 22.775], [9.085, 8.232, 19.166], [2.41, 3.025, 20.956], [10.151, 8.278, 22.73], [2.67, 8.275, 17.403], [9.499, 6.854, 16.778], [2.098, 1.271, 22.77], [2.353, 0.696, 15.084], [6.188, 6.53, 22.342], [0.611, 5.271, 15.28], [6.533, 3.11, 16.841], [7.26, 8.518, 16.595], [7.668, 4.722, 17.372], [8.367, 1.341, 15.268], [3.527, 1.274, 21.238], [7.338, 1.281, 22.78], [7.66, -0.469, 20.964], [4.962, 3.104, 18.61], [7.336, 8.281, 22.776], [3.526, 4.777, 21.238], [5.237, -0.39, 18.666], [2.407, 6.525, 20.951], [8.778, 8.28, 21.257], [9.095, 1.206, 19.05], [1.11, 1.838, 18.254], [1.219, 9.966, 17.222], [4.935, -0.472, 20.757], [10.156, 1.272, 22.727], [10.186, -0.482, 20.771], [10.297, 6.518, 18.703], [7.786, 1.29, 17.368], [4.297, 6.682, 15.0], [0.142, 6.99, 12.207], [5.045, 3.189, 15.153], [1.137, 9.513, 15.375], [5.313, 1.207, 14.085], [1.098, 7.971, 18.625], [2.72, 0.874, 12.031], [6.722, 6.448, 17.018], [4.515, 9.9, 15.054], [9.514, 3.159, 14.879], [2.64, 8.263, 15.355], [1.835, 2.509, 9.502], [10.266, 0.091, 13.849], [6.275, 4.709, 18.805], [7.153, 7.578, 13.262]]}, "run_times": ["melt and quench of 2 cells with the learned potential PET-MAD, 64 runs (159 atoms): 1,928 to 5,851 s each on 4 vCPUs (AMD EPYC, Intel Xeon).", "r²SCAN relaxation, 124 runs (159 atoms): 124 to 1,254 s each on 16 vCPUs (AMD EPYC, Intel Xeon).", "HSE06 single point, 4 runs (159 atoms): 362 to 1,818 s each on 16 vCPUs (AMD EPYC, Intel Xeon)."]}